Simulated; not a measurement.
{"material": "I4/mcm Mo₅Si₃(100) on Pm-3m Sc₃InN(100)", "family": "joints between two conductors", "design": {"substrate": "Sc3InN", "film": "Mo5Si3", "fit": 1}, "method": "One abrupt interface between two stoichiometric slabs in vacuum, at 0 K, with the film strained to the substrate. Indices are on the axes of each space group's standard setting. Each crystal was relaxed beforehand in r²SCAN+rVV10 in VASP. The learned potential PET-MAD ranked its faces and endings, and with D3 chose the arrangement, and but for magnetic metals and some other magnets set the film's thinning and inner displacements and each slab's far face, which DFT holds as they are. r²SCAN+rVV10 in our DFT code (PAW, 480 eV, dipole correction) relaxed up to 6 Å on each side of the interface, and the same atoms of each slab alone, for up to three pairs of endings. The values are those of the pair with the highest work of separation less the cost of its two cuts, which is the potential's less what the bare slabs gain in DFT.", "check_against_measurements": {"summary": "The works were compared with published values for 30 pairs. The 6 pairs of solid elements, whose values rest on estimated surface energies, were 0.27 J/m² off (root mean square), but the 24 of a metal on a carbide, nitride or boride, mostly measured as liquid drops and then raised by 28% (the median by which the solid metals' calculated surface energies exceed their liquids' measured surface tensions), were 1.3 J/m² too high on average, and their differences hardly beat predicting none (1.15 against 1.26 J/m²). The work functions of 41 faces, nearly all of elements, were 0.31 eV off, and 0.11 eV too low on average. Works between other compounds, and the distance, are unchecked. About a fifth of the library was added after this comparison: most of its magnets, ordered alloys and semimetals, every crystal of over 24 atoms, and those with Pr, Nd or a noble gas.", "properties": {"work of separation": {"bar": "missed, with an error in a change of 1.18 J/m², against a bar of 0.45 and 1.44 for predicting no change", "least_change_taken_as_resolved": "1.45 J/m²"}, "contact potential": {"bar": "missed, with an error in a change of 0.41 eV, against a bar of 0.30 and 0.82 for predicting no change", "least_change_taken_as_resolved": "0.45 eV"}}}, "warnings": ["Nothing tests how far the two crystals would react in time, or whether this interface could be grown. Other faces, endings or oxygen contents can give very different values."], "substrate": {"formula": "Sc3InN", "space_group": "Pm-3m", "lattice_lengths_A": [4.453, 4.453, 4.453], "face": "(100)", "cells_in_the_ending": 1, "outer_planes_before_relaxing": "Sc₂N, ScIn at 2.2 Å", "on_the_relaxed_bare_face": "each element's outermost atom lies at a depth of 0.0 Å for Sc, 0.1 Å for N and 2.3 Å for In", "bare_work_function_eV": 3.38}, "film": {"formula": "Mo5Si3", "space_group": "I4/mcm", "lattice_lengths_A": [9.634, 9.634, 4.892], "face": "(100)", "cells_in_the_ending": 1, "outer_planes_before_relaxing": "Mo₂, Mo₂Si₂ at 0.7 Å, Mo₂ at 1.5 Å, Si₂ at 2.4 Å", "on_the_relaxed_bare_face": "each element's outermost atom lies at a depth of 0.0 Å for Mo and 0.1 Å for Si", "note": "The lattice lengths are the unstrained crystal's, and the bare levels the strained film's.", "bare_work_function_eV": 4.34}, "fit": "2 cells of Mo₅Si₃(100) on 5 of Sc₃InN(100), with [001] along [012], in 99.1 Å² and 171 atoms; the film is strained by +3.4% and +1.8% in the plane and −1.4% along its normal", "values": {"work_of_separation_J_per_m2": 3.29, "shortest_distance_across_A": 2.16, "contact_potential_eV": 0.96}, "standard_errors": {}, "definitions": {"work_of_separation_J_per_m2": "The energy to part the interface into two relaxed slabs, with the film still strained.", "shortest_distance_across_A": "The shortest distance between an atom of the substrate and one of the film.", "contact_potential_eV": "The film's work function less the substrate's, on the bare faces that join."}, "search": ["the learned potential PET-MAD, with D3's dispersion, relaxed 96 placings of 6 pairs of endings, and has a work of separation of 3.53 J/m² for this one", "Sc₃InN ends, before relaxing and in one cell of its face, in Sc₂N, ScIn at 2.2 Å", "Mo₅Si₃ ends, before relaxing and in one cell of its face, in Mo₂, Mo₂Si₂ at 0.7 Å, Mo₂ at 1.5 Å, Si₂ at 2.4 Å"], "other_endings": ["in the same DFT with Mo₅Si₃ ending in Si₂, Mo₂ at 0.5 Å, Mo₂ at 1.0 Å, Si₂ at 1.6 Å, which ranks 0.21 J/m² behind: contact potential +1.20 eV and work of separation 3.07 J/m², with a bare work function of 4.58 eV for Mo₅Si₃ and Si–N nearest across (its joined cell's furthest atom, of Si, moved 0.85 Å)", "in the same DFT with Sc₃InN ending in ScIn, Sc₂N at 2.2 Å, which ranks 0.44 J/m² behind: contact potential +0.69 eV and work of separation 2.85 J/m², with a bare work function of 3.64 eV for Sc₃InN and Mo–In nearest across (its joined cell's furthest atom, of In, moved 0.48 Å)"], "bonding": "shortest distance across 2.16 Å (Mo–N, the film's atom first); contacts within 1.17 times their covalent radii and 0.7 Å of both atoms' shortest: Mo–N 5.0 per nm² at 2.16–2.32 Å, Mo–Sc 11.1 per nm² at 2.56–3.42 Å, Si–Sc 7.1 per nm² at 2.62–3.12 Å", "structure": {"cell_A": [[4.453, 8.906, 0.0], [-8.906, 4.453, 0.0], [0.0, 0.0, 40.32]], "symbols": "Sc In Sc Sc N Sc In Sc Sc N Sc In Sc Sc N Sc In Sc Sc N Sc In Sc Sc N Sc In Sc Sc N Sc In Sc Sc N Sc In Sc Sc N Sc In Sc Sc N Sc In Sc Sc N Sc In Sc Sc N Sc In Sc Sc N Sc In Sc Sc N Sc In Sc Sc N Sc In Sc Sc N Si Si Mo Mo Mo Mo Si Si Mo Mo Mo Mo Si Si Mo Mo Si Si Mo Mo Mo Mo Si Si Mo Mo Mo Mo Si Si Mo Mo Si Si Mo Mo Mo Mo Si Si Mo Mo Mo Mo Si Si Mo Mo Si Si Mo Mo Mo Mo Si Si Mo Mo Mo Mo Si Si Mo Mo Si Si Mo Mo Mo Mo Si Si Mo Mo Mo Mo Si Si Mo Mo Si Si Mo Mo Mo Mo Si Si Mo Mo Mo Mo Si Si Mo Mo", "substrate_atoms": 75, "positions_from_the_learned_potential_A": [[-2.22, 6.68, 7.06], [-4.45, 4.45, 7.14], [-4.45, 6.68, 9.22], [-2.22, 4.45, 9.22], [-2.23, 6.68, 9.24], [-2.22, 6.68, 11.45], [-4.45, 4.45, 11.48], [-4.45, 6.68, 13.67], [-2.23, 4.45, 13.67], [-2.23, 6.68, 13.67], [-2.23, 6.68, 15.87], [-4.42, 4.36, 15.85], [-4.29, 6.44, 17.9], [-1.95, 4.42, 18.31], [-2.23, 6.68, 18.07], [-2.22, 11.13, 7.06], [-4.45, 8.9, 7.14], [-4.45, 11.13, 9.22], [-2.22, 8.9, 9.22], [-2.23, 11.13, 9.24], [-2.22, 11.13, 11.45], [-4.45, 8.9, 11.48], [-4.45, 11.13, 13.67], [-2.23, 8.91, 13.67], [-2.23, 11.13, 13.67], [-2.23, 11.17, 15.94], [-4.47, 8.93, 15.89], [-4.6, 11.31, 18.05], [-2.49, 8.94, 18.29], [-2.35, 11.18, 18.04], [-6.68, 6.68, 7.06], [-4.45, 13.36, 7.14], [0.0, 2.22, 9.22], [-6.68, 4.45, 9.22], [-6.68, 6.68, 9.24], [-6.68, 6.68, 11.45], [-4.45, 13.36, 11.48], [-0.0, 2.23, 13.67], [-6.68, 4.45, 13.67], [-6.68, 6.68, 13.67], [-6.64, 6.63, 15.89], [-4.45, 13.36, 15.84], [0.14, 2.06, 18.05], [-6.53, 4.46, 18.41], [-6.46, 6.65, 18.01], [2.23, 6.68, 7.06], [-0.0, 4.45, 7.14], [0.0, 6.68, 9.22], [-6.68, 8.9, 9.22], [2.23, 6.68, 9.24], [2.23, 6.68, 11.45], [0.0, 4.45, 11.48], [-0.0, 6.68, 13.67], [-6.68, 8.91, 13.67], [2.23, 6.68, 13.67], [2.19, 6.73, 15.89], [0.02, 4.43, 15.89], [-0.16, 6.91, 17.9], [-6.67, 8.91, 18.17], [2.01, 6.71, 18.01], [-2.22, 2.23, 7.06], [-0.0, 8.9, 7.14], [0.0, 11.13, 9.22], [2.23, 8.9, 9.22], [-2.23, 2.22, 9.24], [-2.22, 2.23, 11.45], [0.0, 8.9, 11.48], [-4.45, 2.23, 13.67], [2.23, 8.91, 13.67], [-2.23, 2.23, 13.67], [-2.22, 2.2, 15.94], [-0.03, 8.99, 15.85], [-4.45, 2.24, 18.24], [2.06, 8.9, 18.42], [-2.11, 2.18, 18.04], [-4.68, 9.31, 33.26], [2.47, 8.52, 33.26], [-2.44, 8.16, 32.57], [0.21, 9.61, 32.57], [-6.58, 7.47, 32.19], [2.14, 5.9, 32.19], [-4.28, 6.29, 31.86], [-0.18, 7.03, 31.85], [-0.36, 4.35, 30.84], [-4.1, 9.0, 30.84], [-2.23, 6.67, 30.16], [-1.12, 8.9, 30.16], [2.23, 4.45, 30.11], [-5.56, 11.13, 30.11], [-2.97, 11.22, 29.45], [0.74, 6.58, 29.45], [0.93, 9.27, 28.54], [-3.16, 8.52, 28.54], [3.2, 8.13, 28.02], [-5.43, 9.66, 28.02], [-0.98, 7.44, 27.55], [-3.47, 5.91, 27.55], [1.3, 6.33, 27.0], [-5.75, 7.01, 27.0], [-3.67, 8.78, 26.13], [-0.79, 4.56, 26.13], [-5.56, 11.12, 25.4], [-6.68, 8.9, 25.42], [-1.11, 8.9, 25.41], [-2.23, 6.67, 25.41], [0.33, 6.78, 24.68], [-2.54, 11.01, 24.75], [-4.61, 9.27, 23.77], [2.42, 8.53, 23.84], [-2.35, 8.1, 23.24], [0.16, 9.63, 23.31], [-6.54, 7.43, 22.84], [2.09, 5.91, 22.84], [-4.21, 6.38, 22.22], [-0.24, 6.96, 22.22], [-0.44, 4.4, 21.3], [-4.01, 8.94, 21.29], [-2.23, 6.68, 20.35], [-0.95, 8.87, 20.66], [-6.68, 8.9, 20.78], [-5.36, 11.09, 20.72], [-2.82, 11.21, 20.13], [1.12, 6.53, 20.12], [-6.9, 4.86, 33.26], [0.25, 4.07, 33.26], [-4.67, 3.7, 32.57], [-2.02, 5.16, 32.57], [-4.35, 11.93, 32.19], [-0.09, 1.44, 32.19], [-2.05, 10.75, 31.86], [-2.41, 2.58, 31.85], [1.87, 8.8, 30.84], [-6.32, 4.55, 30.84], [-0.0, 11.12, 30.16], [-3.34, 4.44, 30.16], [-0.0, 0.0, 30.11], [-7.79, 6.68, 30.11], [-5.2, 6.77, 29.45], [-1.48, 2.13, 29.45], [-1.3, 4.81, 28.54], [-5.38, 4.07, 28.54], [0.98, 3.68, 28.02], [-7.66, 5.21, 28.02], [-3.2, 2.98, 27.55], [-1.24, 10.36, 27.55], [-0.93, 1.88, 27.0], [-3.52, 11.46, 27.0], [-5.9, 4.33, 26.13], [1.44, 9.01, 26.13], [-7.79, 6.67, 25.4], [-4.45, 13.35, 25.42], [-3.34, 4.45, 25.41], [0.0, 11.13, 25.41], [-1.91, 2.34, 24.75], [-4.78, 6.57, 24.68], [-6.88, 4.81, 23.84], [0.15, 4.06, 23.78], [-4.6, 3.72, 23.3], [-2.09, 5.25, 23.24], [-4.3, 11.94, 22.79], [-0.16, 1.39, 22.79], [-2.07, 10.62, 22.38], [-2.37, 2.73, 22.39], [1.99, 8.76, 21.43], [-6.45, 4.58, 21.43], [0.01, 11.12, 20.94], [-3.5, 4.48, 20.67], [4.45, 8.9, 20.35], [0.91, 2.26, 20.72], [-5.58, 6.81, 20.12], [-1.64, 2.14, 20.13]], "relaxed_positions_A": [[-2.22, 6.68, 7.06], [-4.45, 4.45, 7.14], [-4.45, 6.68, 9.22], [-2.22, 4.45, 9.22], [-2.23, 6.68, 9.24], [-2.22, 6.68, 11.45], [-4.45, 4.45, 11.48], [-4.45, 6.68, 13.67], [-2.23, 4.45, 13.67], [-2.23, 6.68, 13.67], [-2.23, 6.68, 15.88], [-4.42, 4.38, 15.85], [-4.31, 6.46, 17.95], [-2.0, 4.4, 18.28], [-2.23, 6.68, 18.07], [-2.22, 11.13, 7.06], [-4.45, 8.9, 7.14], [-4.45, 11.13, 9.22], [-2.22, 8.9, 9.22], [-2.23, 11.13, 9.24], [-2.22, 11.13, 11.45], [-4.45, 8.9, 11.48], [-4.45, 11.13, 13.67], [-2.23, 8.91, 13.67], [-2.23, 11.13, 13.67], [-2.23, 11.16, 15.94], [-4.47, 8.93, 15.89], [-4.6, 11.31, 18.06], [-2.45, 8.95, 18.28], [-2.35, 11.17, 18.05], [-6.68, 6.68, 7.06], [-4.45, 13.36, 7.14], [0.0, 2.22, 9.22], [-6.68, 4.45, 9.22], [-6.68, 6.68, 9.24], [-6.68, 6.68, 11.45], [-4.45, 13.36, 11.48], [0.0, 2.23, 13.67], [-6.68, 4.45, 13.67], [-6.68, 6.68, 13.67], [-6.65, 6.64, 15.9], [-4.45, 13.36, 15.85], [0.14, 2.05, 18.06], [-6.52, 4.46, 18.43], [-6.46, 6.66, 18.02], [2.23, 6.68, 7.06], [-0.0, 4.45, 7.14], [0.0, 6.68, 9.22], [-6.68, 8.9, 9.22], [2.23, 6.68, 9.24], [2.23, 6.68, 11.45], [0.0, 4.45, 11.48], [0.0, 6.68, 13.67], [-6.68, 8.91, 13.67], [2.23, 6.68, 13.67], [2.2, 6.72, 15.9], [0.01, 4.43, 15.89], [-0.15, 6.89, 17.95], [-6.68, 8.9, 18.17], [2.01, 6.7, 18.02], [-2.22, 2.23, 7.06], [-0.0, 8.9, 7.14], [0.0, 11.13, 9.22], [2.23, 8.9, 9.22], [-2.23, 2.22, 9.24], [-2.22, 2.23, 11.45], [0.0, 8.9, 11.48], [-4.45, 2.23, 13.67], [2.23, 8.91, 13.67], [-2.23, 2.23, 13.67], [-2.23, 2.19, 15.94], [-0.03, 8.98, 15.85], [-4.45, 2.23, 18.27], [2.06, 8.9, 18.43], [-2.1, 2.19, 18.05], [-4.68, 9.31, 33.27], [2.47, 8.53, 33.28], [-2.44, 8.16, 32.58], [0.21, 9.62, 32.58], [-6.58, 7.48, 32.2], [2.14, 5.9, 32.2], [-4.28, 6.3, 31.88], [-0.18, 7.03, 31.87], [-0.36, 4.35, 30.86], [-4.1, 9.01, 30.85], [-2.23, 6.67, 30.18], [-1.12, 8.9, 30.18], [2.23, 4.46, 30.13], [-5.56, 11.14, 30.13], [-2.97, 11.22, 29.47], [0.74, 6.59, 29.46], [0.93, 9.27, 28.56], [-3.16, 8.52, 28.56], [3.2, 8.14, 28.03], [-5.43, 9.67, 28.03], [-0.98, 7.44, 27.57], [-3.47, 5.91, 27.57], [1.3, 6.33, 27.01], [-5.75, 7.01, 27.02], [-3.67, 8.79, 26.14], [-0.79, 4.57, 26.14], [-5.56, 11.13, 25.42], [-6.68, 8.9, 25.44], [-1.11, 8.9, 25.43], [-2.23, 6.68, 25.42], [0.32, 6.78, 24.7], [-2.55, 11.0, 24.75], [-4.61, 9.28, 23.81], [2.44, 8.53, 23.88], [-2.35, 8.11, 23.26], [0.18, 9.64, 23.32], [-6.55, 7.41, 22.86], [2.1, 5.94, 22.86], [-4.19, 6.4, 22.24], [-0.26, 6.95, 22.24], [-0.45, 4.39, 21.33], [-4.0, 8.96, 21.33], [-2.23, 6.68, 20.33], [-0.93, 8.85, 20.67], [-6.68, 8.9, 20.79], [-5.37, 11.08, 20.74], [-2.84, 11.21, 20.15], [1.12, 6.55, 20.15], [-6.9, 4.86, 33.27], [0.25, 4.07, 33.28], [-4.67, 3.71, 32.58], [-2.02, 5.16, 32.58], [-4.35, 11.93, 32.2], [-0.09, 1.45, 32.2], [-2.05, 10.75, 31.88], [-2.41, 2.58, 31.87], [1.87, 8.8, 30.86], [-6.32, 4.55, 30.85], [-0.0, 11.13, 30.18], [-3.34, 4.45, 30.18], [-0.0, 0.0, 30.13], [-7.79, 6.68, 30.13], [-5.2, 6.77, 29.47], [-1.48, 2.13, 29.46], [-1.3, 4.82, 28.56], [-5.38, 4.07, 28.56], [0.98, 3.68, 28.03], [-7.66, 5.22, 28.03], [-3.2, 2.99, 27.57], [-1.24, 10.36, 27.57], [-0.93, 1.88, 27.01], [-3.52, 11.46, 27.02], [-5.9, 4.33, 26.14], [1.44, 9.02, 26.14], [-7.79, 6.67, 25.42], [-4.45, 13.35, 25.44], [-3.34, 4.45, 25.43], [0.0, 11.13, 25.42], [-1.91, 2.35, 24.75], [-4.77, 6.57, 24.71], [-6.89, 4.82, 23.88], [0.16, 4.07, 23.81], [-4.63, 3.71, 23.32], [-2.1, 5.24, 23.26], [-4.29, 11.95, 22.81], [-0.16, 1.4, 22.81], [-2.05, 10.64, 22.38], [-2.4, 2.71, 22.38], [1.96, 8.78, 21.48], [-6.41, 4.57, 21.48], [0.0, 11.13, 20.95], [-3.52, 4.5, 20.67], [4.45, 8.9, 20.4], [0.91, 2.27, 20.74], [-5.57, 6.8, 20.15], [-1.61, 2.15, 20.15]], "largest_force_eV_per_A": 0.052}, "run_times": ["structure search with the learned potential PET-MAD and D3 (171 atoms): 564 s on 16 vCPUs (AMD EPYC).", "r²SCAN+rVV10 relaxation of a slab in our DFT code, 7 runs (75 to 171 atoms): 40 to 821 s each on 16 vCPUs (AMD EPYC, Intel Xeon).", "r²SCAN+rVV10 single point of a slab in our DFT code, 3 runs (171 atoms): 207 to 269 s each on 60 vCPUs (AMD EPYC).", "r²SCAN+rVV10 single point of a slab in our DFT code, 4 runs (75 to 96 atoms): 36 to 134 s each on 16 vCPUs (AMD EPYC, Intel Xeon)."]}